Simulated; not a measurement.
{"formula": "Ca3Zn3Te2O12", "space_group": "Ia-3d", "property": "point defect", "of": {"defect": "Li on Ca's site"}, "method": {"name": "HSE06 supercell at one k-point, with the atoms held where r²SCAN left them after a search in PBEsol, and corrected for its size", "program": "VASP 6.6.1, with our DFT code for the band gap and the permittivities, and pydefect 0.10.1 for the correction", "known_error": "Only two deep acceptors' levels were checked, which were 0.06 and 0.13 eV deeper than measured; it binds localised holes less deeply than our study in r²SCAN, by up to 2 eV in the widest gaps."}, "notes": ["Charges from +1 to −1 were calculated, in a supercell of 80 atoms whose images lie 10.9 Å apart. There, at one mean-value k-point, away from Γ, VASP relaxed ten defect structures with PBEsol, and then, with r²SCAN, the best at each charge that the defect held. A relaxation stops, often at its first step in the second functional, once it is predicted to gain under 4 meV more in the first or 8 meV in the second, and that gain is counted. One that runs out of steps may have up to 50 meV left. The size correction (after Kumagai and Oba) uses a static permittivity of 10.1.", "Only the nearest neighbours are listed, so longer bonds may be left out.", "The remaining notes are on the crystal's structure and ground state.", "The gap in r²SCAN is typically 20 to 30% too narrow, by our tests."], "caution": "Some of these results are doubtful; see the notes after them.", "structure": {"cell": {"a": 12.575}, "sites": [["Ca", "24c", 0.125, 0, 0.25], ["Zn", "24d", 0.375, 0, 0.25], ["Te", "16a", 0, 0, 0], ["O", "96h", 0.0268, 0.0499, 0.6429]], "relaxed_in": "r²SCAN", "starting_structure": "a measured one from the Crystallography Open Database"}, "values": {"host_band_gap_eV": 4.23, "stable_charges": [0, -1], "further_charges_may_be_stable": true, "transition_levels": [{"charges": "0/-1", "above_valence_band_eV": 0.81, "below_conduction_band_eV": 3.42}]}, "ground_state": {"method": "r²SCAN", "program": "our DFT code", "energy_above_hull_meV_per_atom": 0, "magnetic_order": "none"}, "notes_on_the_results": {"notes": ["VASP then ran HSE06 on two of the defect's structures and on the perfect cell, with the atoms held. Those are the states that were stable in r²SCAN or might become so, and the hybrid hasn't tested any other charge. The valence-band top is the perfect cell's highest level, moved by r²SCAN's step from its k-point to the true top, and the gap of 4.2 eV is HSE06's by our DFT code. These values leave out spin–orbit coupling, which hardly changes the ground state's gap.", "As the Fermi level rises through the gap, the defect's charge goes from 0 to −1. (0/−1) lies 0.81 eV above the valence-band top and 3.42 eV below the conduction-band bottom. No positive state was found to be stable in the gap (but no starting structure put a second hole into the first one's distortion).", "Counting from the valence-band top, the study from r²SCAN's energies, in the same gap, has (0/−1) at 1.27 eV. That study's energy at a charge of 0 isn't plain r²SCAN's, whose self-interaction tends to spread a carrier. The trapped hole's energy is taken from its orbital, as calculated in the same structure without that carrier.", "At a charge of −1, it has 4 O at 2.11 to 2.36 Å, where Ca had 8 O at 2.42 to 2.55 Å (of which 4 O are now 2.87 to 3.09 Å away), and lies 0.6 Å off the site. At a charge of 0, with one unpaired electron and 72% of the atoms' spin on one O, it has 4 O at 2.05 to 2.26 Å, where Ca had 8 O at 2.42 to 2.55 Å (of which 4 O are now 2.89 to 3.09 Å away), and lies 0.7 Å off the site.", "With self-interaction taken out, the study in r²SCAN traps a hole 1.27 eV from the valence-band top, at a charge of 0. Methods can differ by half an eV or more on such a carrier, even on one structure.", "HSE06 often makes so wide a gap too narrow, by a few tenths of an eV or, in the widest, by over 2 eV, so levels may lie further from one edge or both than is given, and one just inside the true gap may be missed."]}, "run_times": {"this_property": ["Our DFT code, r²SCAN single point (80 atoms, 3×3×3 k-mesh): 11 s on 16 vCPUs (AMD EPYC).", "Our DFT code, HSE06 single point (80 atoms, 2×2×2 k-mesh): 2.8 min on 32 vCPUs (AMD EPYC).", "Our DFT code, r²SCAN single point with band energies (80 atoms, 3×3×3 k-mesh, bands at 4 k-points): 17 s on 16 vCPUs (AMD EPYC).", "Our DFT code, r²SCAN DFPT Γ-point phonons, permittivity and Born charges with their ground state (80 atoms, 3×3×3 k-mesh, further k-points of its own for the field's response): 24 min on 16 vCPUs (Intel Xeon).", "pydefect, finite-size charge corrections, 21 runs: 1 to 2 s each on 4 vCPUs, summing to 41 s.", "Its runs, timed or not, include those on the perfect crystal, and the semilocal search for the defect's structures."]}}